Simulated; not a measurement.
{"formula": "Ba4In3Ga", "space_group": "Pmm2", "property": "relaxed structure and formation energy", "method": {"name": "r²SCAN", "program": "dft", "known_error": "On alloys and other crystals with few anions or none in our tests, it missed measured formation enthalpies by 0.05 eV per atom and volumes by 1.5% on average. Its competing phases and elements may have used any of our builds. Put on one zero, their energies agreed within 0.13 meV per atom in nine of ten, but about one magnetic run in fifty ended in another state."}, "notes": ["DFT took every step of the relaxation. No distortion of lower symmetry was looked for, except any that an order of spins or orbitals brings, so the crystal may be unstable against one.", "The hull is built from a list of measured and predicted phases of these elements, in the same method. Most of those were relaxed by a learned potential and then loosely by DFT, which in a few left the potential's cell as it was.", "A label such as Ba1 counts that element's sites, in the structure's order.", "The formation energy is relative to bcc Ba, tetragonal In and α-Ga.", "Our list of phases has no other structure of this formula, so none was compared."], "caution": "Some of these results are doubtful; see the notes after them.", "values": {"formation_energy_eV_per_atom": -0.515, "energy_above_hull_meV_per_atom": 41, "cohesive_energy_eV_per_atom": 2.79, "band_gap_eV": 0.0, "states_at_fermi_level_per_eV_per_atom": 0.31, "unenhanced_sommerfeld_coefficient_mJ_per_K2_per_mol_of_atoms": 0.73, "density_g_per_cm3": 4.99, "volume_Å3_per_atom": 40.05, "magnetic_order": "antiferromagnetic", "kind_of_order_is_decided_in_this_method": true, "net_moment_μB_per_formula_unit": 0.0, "dimensions_of_bonding": 3, "is_polar": true, "nearest_neighbours_Å": {"In–Ga": 3.03, "In–In": 3.07, "Ba–Ga": 3.58, "Ba–In": 3.59}, "neighbours": {"Ba1": "4 Ga at 3.58 Å, 3 In (2 at 3.61 and 1 at 3.97 Å) and 6 Ba (4 at 4.48 and 2 at 4.51 Å)", "Ba2": "5 In (4 at 3.59 and 1 at 4.03 Å), 2 Ga at 3.63 Å and 6 Ba (2 at 4.51 and 4 at 4.53 Å)", "Ba3": "7 In (4 at 3.61, 2 at 3.73 and 1 at 3.99 Å) and 4 Ba at 4.53 Å", "Ba4": "6 In (4 at 3.61 and 2 at 3.73 Å), 1 Ga at 3.88 Å and 4 Ba at 4.48 Å", "In1 and In2": "2 In at 3.07 Å (109° apart) and 7 Ba at 3.61 to 4.03 Å", "In3": "2 Ga at 3.03 Å (111° apart) and 7 Ba (4 at 3.59, 2 at 3.61 and 1 at 3.99 Å)", "Ga": "2 In at 3.03 Å (111° apart) and 7 Ba (4 at 3.58, 2 at 3.63 and 1 at 3.88 Å)"}, "lowest_mixture_of_other_formulas": [{"formula": "BaIn", "space_group": "Cmcm", "share_of_atoms": 0.75, "formation_energy_eV_per_atom": -0.579, "structure_is_from": "the Materials Project"}, {"formula": "Ba8Ga7", "space_group": "P2_13", "share_of_atoms": 0.144, "formation_energy_eV_per_atom": -0.468, "structure_is_from": "the Materials Project"}, {"formula": "Ba5Ga6", "space_group": "P6_3/mcm", "share_of_atoms": 0.106, "formation_energy_eV_per_atom": -0.515, "structure_is_from": "the Materials Project"}], "energy_above_that_mixture_meV_per_atom": 41}, "structure": {"cell": {"a": 4.743, "b": 4.986, "c": 13.552}, "sites": [["Ba", "1a", 0, 0, 0], ["Ba", "1b", 0, 0.5, 0.2773], ["Ba", "1c", 0.5, 0, 0.4951], ["Ba", "1d", 0.5, 0.5, 0.7878], ["In", "1a", 0, 0, 0.7071], ["In", "1b", 0, 0.5, 0.575], ["In", "1c", 0.5, 0, 0.2008], ["Ga", "1d", 0.5, 0.5, 0.0741]], "relaxed_in": "r²SCAN", "before_relaxation": {"source": "a calculated one from the Alexandria database", "space_group": "Pmm2", "cell": {"a": 4.609, "b": 5.099, "c": 13.636}, "sites": [["Ba", "1a", 0, 0, 0], ["Ba", "1b", 0, 0.5, 0.2807], ["Ba", "1c", 0.5, 0, 0.4939], ["Ba", "1d", 0.5, 0.5, 0.7929], ["In", "1a", 0, 0, 0.7089], ["In", "1b", 0, 0.5, 0.5768], ["In", "1c", 0.5, 0, 0.2031], ["Ga", "1d", 0.5, 0.5, 0.0761]]}}, "notes_on_the_results": {"notes": ["The states at the Fermi level are averaged over about 0.1 eV. Its bands overlap so little that this average may be what gives it most of them, so they and the Sommerfeld coefficient are only rough.", "Started from a learned potential's guess instead, DFT relaxes the crystal into another form, which isn't clearly lower.", "Only some starts reach its moments, and DFT often gives such a metal moments that the real one lacks, so this one's may not be real.", "Any gap is under 0.05 eV, as the valence and conduction bands touch or nearly do."]}, "run_times": {"relaxation_and_ground_state": ["The learned potential PET-MAD, first guess at the structure, which DFT may not use (8 atoms): 10 s on 4 vCPUs (Intel Xeon).", "r²SCAN single point, 18 runs (8 atoms): from 14 s (100 k-points, light settings) to 75 s (144 k-points, spin-polarised, light settings) on 4 vCPUs (AMD EPYC), summing to 10 min.", "r²SCAN single point, 18 runs (spin-polarised, light settings): from 9 s (16 atoms, 50 k-points) to 2.7 min (32 atoms, 50 k-points) on 16 vCPUs (AMD EPYC), summing to 11 min.", "r²SCAN relaxation, 11 runs: from 15 s (8 atoms, 120 k-points, 5 steps) to 12 min (32 atoms, 90 k-points, spin-polarised, 9 steps) on 16 vCPUs (AMD EPYC), summing to 23 min.", "r²SCAN relaxation (8 atoms, 50 k-points, 4 steps): 19 s on 4 vCPUs (AMD EPYC).", "r²SCAN single point with band energies (16 atoms, 144 k-points, bands at 88 k-points, spin-polarised): 1.8 min on 16 vCPUs (AMD EPYC).", "Together these used 10 vCPU-hours."]}}